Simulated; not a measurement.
{"formula": "Pd5AgSb", "space_group": "P4/mmm", "property": "orbital make-up of the electronic states", "method": {"name": "r²SCAN, with Löwdin's projections of the states", "program": "our DFT code", "known_error": "In our tests on 61 crystals, our DFT code and VASP agreed within 0.05 eV on a centre and 1 point on a share nine times in ten, but another choice of orbitals often changes a share by 10 to 60% of itself, and typically moves a centre by 0.1 eV, or by 0.3 for an early metal's d and 0.7 for a metal's p."}, "notes": ["Our DFT code projects the states on free atoms' orbitals, made orthogonal by Löwdin's method, and our own script averages over energy, so counts and shares are approximate.", "A shell's centre is the mean energy of the middle 80% of its filled states, over all its element's atoms, and its marks are the means around their 10% and 90% points. Its count includes its share of the bonds, so a formally empty shell has one too.", "Energies are from the Fermi level, and states are counted down to −12 eV, or −17 for Sb 5s and Sb 5p. A shell may have gaps between its marks, so its centre is a mean and needn't be a level. Weight in a distant band can pull a mark far out, and the centre too.", "Densities of states are of both spins, and are converged to about 5%, except beside narrow peaks and in dips. Those at the Fermi level are averaged over about 0.1 eV, so beside a steep edge they take in its tail.", "The rest of the states lies in shells that aren't named, such as most elements' outer s, or in no orbital, as between the atoms. Most metals' empty p shells aren't projected on, so their neighbours' counts and shares take in part of that weight.", "These states are calculated without spin–orbit coupling, which would split Sb 5p."], "values": {"filled_shells": {"Pd 4d": {"electrons_per_atom": 9.4, "centre_eV": -2.49, "lower_mark_eV": -4.6, "upper_mark_eV": -0.9}, "Ag 4d": {"electrons_per_atom": 9.8, "centre_eV": -4.14, "lower_mark_eV": -5.1, "upper_mark_eV": -1.8}, "Sb 5s": {"electrons_per_atom": 1.5, "centre_eV": -10.28, "lower_mark_eV": -11.1, "upper_mark_eV": -3.9}, "Sb 5p": {"electrons_per_atom": 3.1, "centre_eV": -4.35, "lower_mark_eV": -5.8, "upper_mark_eV": -1.0}}, "states_at_the_fermi_level_per_eV_per_atom": 0.4, "mean_states_per_eV_per_atom_in_ranges_from_the_fermi_level": {"−1.5 to 0 eV": 1.39, "−0.3 to 0 eV": 0.55, "0 to 0.3 eV": 0.37, "0 to 1.5 eV": 0.29}, "shares_at_the_fermi_level_percent": {"Pd 4d": 53, "Sb 5p": 16, "Ag 4d": 5, "Sb 5s": 4, "the rest": 22}, "states_at_the_fermi_level_per_eV_per_atom_of_its_element": {"Pd 4d": 0.3, "Ag 4d": 0.14, "Sb 5s": 0.1, "Sb 5p": 0.46}}, "structure": {"cell": {"a": 4.028, "c": 7.342}, "sites": [["Pd", "1a", 0, 0, 0], ["Pd", "4i", 0, 0.5, 0.2697], ["Ag", "1c", 0.5, 0.5, 0], ["Sb", "1b", 0, 0, 0.5]], "relaxed_in": "r²SCAN", "starting_structure": "a calculated one from the Alexandria database"}, "ground_state": {"method": "r²SCAN", "program": "our DFT code", "energy_above_hull_meV_per_atom": 45, "magnetic_order": "none"}, "notes_on_the_results": {"notes": ["Within 1.5 eV of the Fermi level the density of states, per eV and atom and averaged over about 0.1 eV, is highest (2.53) at −1.25 eV. Within 1.5 eV of the Fermi level it is lowest (0.24) at +1.00 eV."]}, "run_times": {"this_property": ["Our DFT code, r²SCAN single point with density of states (7 atoms, 405 k-points, 2,304-point k-mesh for the density of states): 32 s on 4 vCPUs (AMD EPYC)."]}}